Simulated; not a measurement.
{"formula": "CaRh2Al3", "space_group": "Cmcm", "property": "electric field gradients and quadrupole couplings", "method": {"name": "r²SCAN", "program": "dft", "known_error": "In our tests on 74 crystals, 83 quadrupole couplings of various elements lay typically 10% from the measured ones, and within 25% four times in five, though small ones can be far off."}, "notes": ["The gradients are for atoms at rest. Vzz is the tensor's principal value of largest size. A coupling is the size of eQVzz/h, for the isotope's tabulated quadrupole moment Q (Stone, IAEA, INDC(NDS)-0833, 2021). A site's number counts its element's sites in the structure's order."], "caution": "Some of these results are doubtful; see the notes after them.", "values": {"sites": {"Ca": {"Vzz_1e21_V_per_m2": -2.43, "asymmetry": 0.46, "isotope": "43Ca", "quadrupole_coupling_size_MHz": 2.4, "highest_NQR_line_MHz": 0.502}, "Rh": {"Vzz_1e21_V_per_m2": -11.4, "asymmetry": 0.11}, "Al1": {"Vzz_1e21_V_per_m2": -3.92, "asymmetry": 0.79, "Vzz_axis": "along a", "isotope": "27Al", "quadrupole_coupling_size_MHz": 13.9, "highest_NQR_line_MHz": 3.81}, "Al2": {"Vzz_1e21_V_per_m2": -3.48, "asymmetry": 0.92, "Vzz_axis": "at 37° to its shortest bond (to Rh)", "isotope": "27Al", "quadrupole_coupling_size_MHz": 12.3, "highest_NQR_line_MHz": 3.3}}}, "structure": {"cell": {"a": 9.858, "b": 7.878, "c": 5.587}, "sites": [["Ca", "4c", 0, 0.1474, 0.25], ["Rh", "8e", 0.2934, 0, 0], ["Al", "4c", 0, 0.5435, 0.25], ["Al", "8g", 0.1954, 0.7747, 0.25]], "relaxed_in": "r²SCAN", "starting_structure": "a calculated one from the Alexandria database"}, "ground_state": {"method": "r²SCAN", "program": "dft", "energy_above_hull_meV_per_atom": 58, "magnetic_order": "none"}, "notes_on_the_results": {"notes": ["By Löwdin's projections, Al1's p orbital along the axis of Vzz holds 0.82 electrons, and the two across it 0.71 each on average; Al2's p orbital along the axis of Vzz holds 0.80 electrons, and the two across it 0.72 each on average. These counts move charge from anions to cations, so they compare only between sites with like neighbours, and to about 0.03 electron. In our tests an imbalance of under 0.2 electron followed the gradient poorly.", "At Ca and Rh, a coarser mesh of k-points may change the gradient by up to a quarter, or by 0.04 × 10²¹ V/m² where it is small.", "Where the asymmetry is near 1, Vzz's sign and axis say little."]}, "run_times": {"this_property": ["r²SCAN single point with electric field gradients, 2 runs (12 atoms): 8 s (420 k-points) and 12 s (900 k-points) on 16 vCPUs (AMD EPYC).", "r²SCAN single point (12 atoms, 420 k-points): 9 s on 16 vCPUs (AMD EPYC).", "Together these used 7.7 vCPU-minutes."]}}